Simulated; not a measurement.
{"formula": "Bi7Ta3O18", "space_group": "P1", "property": "spin–orbit splittings at the band edges", "method": {"name": "r²SCAN with spin–orbit coupling", "program": "dft", "known_error": "In our tests on 11 semiconductors with no atom heavier than tellurium, r²SCAN's split-off energies were typically 5% under the measured ones (in Carrier and Wei, arXiv:cond-mat/0403409), while its gaps are usually too narrow, and its spin splittings have had only one test against measurement (Sakano et al., arXiv:1205.3005)."}, "notes": ["The bands, and so the gap, were made self-consistent with spin–orbit coupling, with no atom moved.", "Coordinates of k are in the reciprocal axes of the conventional cell.", "The remaining notes are on the crystal's structure and ground state.", "With spin–orbit coupling a gap in r²SCAN is usually too narrow, so it needn't be nearer the real one than the gap without."], "caution": "The crystal's structure or ground state is in some doubt; see the notes after the results.", "values": {"r²SCAN_gap_without_the_coupling_eV": 3.0, "r²SCAN_gap_with_the_coupling_eV": 2.67, "valence_top_at": "near k = (0, 0.4, −0.42)", "conduction_bottom_at": "near k = (0.49, 0.09, −0.54)", "valence_spin_splitting_meV": 9, "valence_spin_splitting_coefficient_α_eV_Å": 0.06, "conduction_spin_splitting_meV": 21, "conduction_spin_splitting_coefficient_α_eV_Å": 0.18}, "structure": {"cell": {"a": 6.656, "b": 7.613, "c": 16.687, "alpha": 103.15, "beta": 94.25, "gamma": 90.06}, "sites": [["Bi", "1a", 0, 0, 0], ["Bi", "1a", 0.0026, 0.4813, 0.9765], ["Bi", "1a", 0.1321, 0.0335, 0.5847], ["Bi", "1a", 0.13, 0.541, 0.6197], ["Bi", "1a", 0.3002, 0.9045, 0.7991], ["Bi", "1a", 0.3578, 0.3891, 0.7959], ["Bi", "1a", 0.4679, 0.7556, 0.0162], ["Bi", "1a", 0.475, 0.2535, 0.0176], ["Bi", "1a", 0.6166, 0.8047, 0.6161], ["Bi", "1a", 0.6298, 0.2926, 0.5884], ["Bi", "1a", 0.669, 0.0986, 0.2011], ["Bi", "1a", 0.7205, 0.5941, 0.1899], ["Bi", "1a", 0.9016, 0.7033, 0.4118], ["Bi", "1a", 0.9589, 0.2158, 0.4049], ["Ta", "1a", 0.1914, 0.8428, 0.1882], ["Ta", "1a", 0.1951, 0.3411, 0.1903], ["Ta", "1a", 0.4183, 0.4611, 0.4168], ["Ta", "1a", 0.4239, 0.9565, 0.412], ["Ta", "1a", 0.8286, 0.6462, 0.7935], ["Ta", "1a", 0.8341, 0.1417, 0.7908], ["O", "1a", 0.1235, 0.579, 0.7599], ["O", "1a", 0.1284, 0.1779, 0.7781], ["O", "1a", 0.1181, 0.505, 0.4341], ["O", "1a", 0.1242, 0.9271, 0.4445], ["O", "1a", 0.1346, 0.5979, 0.2008], ["O", "1a", 0.1623, 0.3143, 0.0608], ["O", "1a", 0.1652, 0.7391, 0.0618], ["O", "1a", 0.2417, 0.0778, 0.1607], ["O", "1a", 0.2881, 0.8225, 0.6655], ["O", "1a", 0.303, 0.9275, 0.2994], ["O", "1a", 0.3085, 0.9813, 0.9653], ["O", "1a", 0.3178, 0.3677, 0.298], ["O", "1a", 0.3159, 0.472, 0.9349], ["O", "1a", 0.3338, 0.3243, 0.6476], ["O", "1a", 0.3578, 0.2192, 0.4376], ["O", "1a", 0.4573, 0.9778, 0.5374], ["O", "1a", 0.4606, 0.563, 0.5369], ["O", "1a", 0.4711, 0.6983, 0.3953], ["O", "1a", 0.491, 0.3665, 0.1561], ["O", "1a", 0.4911, 0.7873, 0.1579], ["O", "1a", 0.5479, 0.1001, 0.8021], ["O", "1a", 0.5536, 0.7029, 0.803], ["O", "1a", 0.6449, 0.038, 0.0727], ["O", "1a", 0.695, 0.0068, 0.4013], ["O", "1a", 0.6994, 0.4033, 0.4058], ["O", "1a", 0.7376, 0.5296, 0.0646], ["O", "1a", 0.7779, 0.5395, 0.6686], ["O", "1a", 0.7758, 0.1379, 0.6722], ["O", "1a", 0.7986, 0.4099, 0.8207], ["O", "1a", 0.8816, 0.7814, 0.5387], ["O", "1a", 0.8883, 0.8817, 0.764], ["O", "1a", 0.9041, 0.1603, 0.912], ["O", "1a", 0.9112, 0.8941, 0.1972], ["O", "1a", 0.9152, 0.2989, 0.2018], ["O", "1a", 0.9311, 0.7472, 0.9067], ["O", "1a", 0.9696, 0.2573, 0.5331]], "relaxed_in": "r²SCAN", "starting_structure": "a measured one from the Crystallography Open Database"}, "ground_state": {"method": "r²SCAN", "program": "dft", "energy_above_hull_meV_per_atom": 2, "magnetic_order": "none"}, "notes_on_the_results": {"notes": ["Without the coupling, neither edge is a threefold level that lies clear of the other bands, so no split-off energy is given.", "Spins at the valence edge: the band's two branches lie 9.0 meV apart. The edge lies 0.087 Å⁻¹ from the zone-boundary point k = (0, 0.5, −0.5), where time reversal makes them meet, and 2.7 meV higher than the band there. Near that point they part by 2αk, with a linear coefficient α of 0.06 eV Å roughly along [1 3 0] and next to nothing across it. The spins point towards the point or away from it, in a radial pattern, one way where k lies roughly along [3 −1 1] and the other way where it lies across that. Their component along any one axis makes up at most 79% of their squared length, with each direction of k weighted by its splitting squared. By the same measure, Rashba's pattern makes up 6%.", "Spins at the conduction edge: the band's two branches lie 21 meV apart. The edge lies 0.073 Å⁻¹ from the zone-boundary point k = (0.5, 0, −0.5), where time reversal makes them meet, and 7.9 meV lower than the band there. Near that point they part by 2αk, with a linear coefficient α of 0.18 eV Å roughly along [1 −2 0] and next to nothing across it. The spins keep mostly to one axis, roughly along [3 2 1]. Their component along it makes up 94% of their squared length, with each direction of k weighted by its splitting squared. By the same measure, Rashba's pattern makes up 33%.", "The remaining notes are on the crystal's structure and ground state.", "The ground state's band edges weren't searched for again with spin–orbit coupling, so its gap with that may be too wide.", "Without spin–orbit coupling, a wide gap in r²SCAN of an oxide of Bi is typically within about 10% of the measured edge of absorption."]}, "run_times": {"this_property": ["r²SCAN+SOC single point with band energies (56 atoms, 12 k-points, with a search for the band edges over many further k-points): 9.4 h on 16 vCPUs (AMD EPYC)."]}}